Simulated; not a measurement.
{"formula": "Y2MnNi4Ge3", "space_group": "P-4m2", "property": "magnetocrystalline anisotropy and orbital moments", "method": {"name": "r²SCAN with spin–orbit coupling, in the projected form, by second variation, summed by tetrahedra", "program": "dft", "known_error": "On 20 ferromagnetic metals in our tests, given their measured structures and orders, it had the measured easy direction for 16 and the anisotropy constant within a factor of two for 10, but another order can reverse its sign. r²SCAN has no unique form for spins that can tilt. On 60 random magnets with small cells, in the DFT code but with smearing, older PAW data and coarser k-meshes, the spin–orbit part in its multicollinear form, which we trust less, differed from the projected form's by a median of 21%, and had the other sign for 6. In the projected form, second variation came within 10% of self-consistent runs for 56 of the 58 of those that had both."}, "notes": ["In the calculated order, spins are opposed in all of the Mn–Mn pairs at 4.02 Å and in none at 5.68 Å. The real crystal's pattern can be another.", "The anisotropy is for 0 K, and includes the dipolar energy. We haven't tested the orbital moments against measurements.", "An element's sites are numbered as they come in the structure.", "The remaining notes are on the crystal's structure and ground state.", "r²SCAN can give a metal moments that are too large, or that the real one lacks, and can choose the wrong order."], "caution": "The crystal's structure or ground state is in some doubt; see the notes after the results.", "values": {"anisotropy_constant_MJ_per_m3": 0.046, "anisotropy_energy_meV_per_magnetic_atom": 0.045, "easy_axis": "c", "direction_is_clear_of_the_k_point_error": true, "orbital_moments_μB": {"spins along c": {"Mn": 0.015, "Ni2": 0.013}, "spins along a": {"Mn": 0.014, "Ni2": 0.01}}}, "structure": {"cell": {"a": 4.019, "c": 9.775}, "sites": [["Y", "2g", 0, 0.5, 0.256], ["Mn", "1a", 0, 0, 0], ["Ni", "1c", 0.5, 0.5, 0.5], ["Ni", "1d", 0, 0, 0.5], ["Ni", "2g", 0, 0.5, 0.8676], ["Ge", "1b", 0.5, 0.5, 0], ["Ge", "2g", 0, 0.5, 0.6298]], "relaxed_in": "r²SCAN", "starting_structure": "a calculated one from the Alexandria database"}, "ground_state": {"method": "r²SCAN", "program": "dft", "energy_above_hull_meV_per_atom": 26, "magnetic_order": "antiferromagnetic"}, "notes_on_the_results": {"notes": ["Spin–orbit coupling is added to the collinear state by second variation. In r²SCAN the spin moments within atomic spheres are Mn ±3.58, Ni2 ±0.13 μB.", "The easy axis is c. Spins at right angles to it, along a, cost 0.045 meV per magnetic atom more, so K = 0.046 MJ/m³, to within about 0.004 from the k-points and how they are summed.", "In meV per magnetic atom, the energy along a less that along c is made of +0.0321 from spin–orbit coupling in second variation with smearing, −0.0070 from removing the smearing and +0.0202 from the dipolar fields between the atoms (without a sample's shape). Half the change in each element's spin–orbit energy is Y +0.0038, Mn +0.0054, Ni +0.0515, Ge −0.0282. That splits what two elements cause together equally between them, and would add up to the first part if second order were exact.", "Orbital moments are means over a site's atoms, projected on orthogonalised (Löwdin) atomic orbitals, in second variation, and positive where parallel to the atom's spin.", "The dipolar part is summed over the spin density of the run without spin–orbit coupling. It leaves out each atom's field on itself, taking an atom to be all the points that lie nearest to it. With touching spheres as the atoms, it would be +0.0226 meV per magnetic atom, in place of +0.0202.", "In its projected form, r²SCAN sees the spin density only along the direction that is being tested, so a tilt of the spins away from that direction has no exchange field.", "The finest k-mesh has 1,024 points. The directions' energies are summed on it by tetrahedra, which have no smearing but converge more slowly with the k-mesh. The density, the spin and orbital moments and the elements' shares have a Gaussian smearing of 0.1 eV. The PAW data and the cutoff, of 528 eV, are the defaults of the DFT code.", "The remaining notes are on the crystal's structure and ground state.", "Against the structure on which the magnetic orders were first compared, the lowest one's relaxation strains the crystal by up to 2.5% and shifts atoms by up to 0.05 Å."]}, "run_times": {"this_property": ["r²SCAN single point (20 atoms, 128 k-points, spin-polarised): 58 s on 8 vCPUs (Intel Xeon).", "NumPy and SciPy, dipolar sum over the spin density: 15 s on 8 vCPUs (Intel Xeon).", "r²SCAN single point with force-theorem magnetic anisotropy, continued from the converged state, 2 runs (20 atoms, 128 k-points, spin-polarised): 2.2 min and 8.3 min (1,024-point k-mesh for the non-self-consistent bands) on 8 vCPUs (Intel Xeon).", "Together these used 94 vCPU-minutes."]}}